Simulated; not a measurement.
{"material": "amorphous Hf₀.₉Ti₀.₁O₂ on monolayer WSe₂", "family": "amorphous insulators on monolayer channels", "design": {"channel": "WSe2", "host": "Hf", "guest": "Ti", "share": 0.1, "nitrogen": 0}, "what": "one periodic stack of amorphous Hf₀.₉Ti₀.₁O₂ and monolayer WSe₂, with two interfaces", "formula": "Hf36Ti4W12H8O84Se24", "method": "A stack is periodic, with one perfect trigonal prismatic sheet of 12 formula units between the two faces of a film of the insulator. The film was melted and quenched alone by the learned potential PET-MAD, with every mass set to 25 u, and four hydrogens on each face, which extra anions balance (two H₂O in an oxide). Restraints kept it within 21 Å, the anions apart, and each hydrogen on an anion near its face. That potential, with D3's dispersion, laid the sheet on the film and set the stack's height. Then r²SCAN+rVV10 relaxed its atoms for up to about eight steps at Γ, and r²SCAN at one other k-point lined up the sheet and the film's middle by the potentials at their atoms. The insulator's edges are medians over 6 cells of the glass alone, which PET-MAD quenched and r²SCAN relaxed. They are from PBE0 with 1/ε∞ of exact exchange, in one snapshot of PET-MAD's zero-point and 300 K vibrations. The sheet is cut from the 2H crystal, as r²SCAN+rVV10 relaxes that. Its edges are the free sheet's in HSE06, each moved as spin–orbit coupling moves r²SCAN's. The code is our DFT code, but for the crystal, the spin–orbit shifts and the glass's ε∞, which are VASP's.", "check_against_measurements": {"summary": "This method failed its check, against 20 barriers for holes by photoemission on MoS₂ and WS₂ of one or more layers. A change of insulator was 1.31 eV off (root mean square), where 0.5 was allowed and predicting no change gives 1.28. The values were 1.0 eV off, and the worst, one each of TiO₂ and ZnO, 2.5 eV. Three changes of channel on silica were 0.95 eV off, against 0.57. Six conduction edges by internal photoemission were from 0.4 eV too low to 1.4 eV too high. These figures are from before hydrogen was tethered to the anions in the melt. The channel's gap, which the barrier for electrons subtracts, is unchecked, as are the density, the permittivity and the bonds.", "properties": {}}, "caveats": ["The barriers rest on the dipoles of the film's faces, which the potential and the assumed amount of hydrogen set, and the standard errors leave that out. The potential feels no long-range field, and nothing keeps a film unpolarised. So a stack's barriers are for the film's middle, between faces whose own can differ by 2 eV. An insulator that is grown on a sheet may meet it quite differently, and its screening of the sheet's gap isn't included.", "A stack has a gap if r²SCAN gives it over 0.3 eV at its one k-point. The others are averaged in, and the mean is unsound if they are the majority.", "By our own rule, a cell is partly crystallised if its cations' strongest Bragg peak is over half a perfect crystal's. Glassy ones have 0.15 to 0.4 of it, and some lie between.", "The hybrid's gaps of these glasses can miss those of real films by about 2 eV either way. Silica's is 9.9 eV against a measured 8.9 (Afanas'ev and Stesmans, 2000).", "The quick quench leaves defects in some films, such as molecules of water, or silicon with under four anions."], "this_stack": {"electron_barrier_ev": 0.79, "hole_barrier_ev": 3.274, "r2scan_gap_at_one_k_point_ev": 2.024}, "mean_of_all_stacks": {"electron_barrier_ev": 1.17, "hole_barrier_ev": 2.893, "percent_with_a_gap": 100.0}, "partly_crystallised": false, "strongest_bragg_peak_of_the_cations": 0.19, "closest_pair_across_without_hydrogen": {"atoms": "Se–O", "angstrom": 3.04}, "hydrogens_on_no_anion": 0, "oxygens_with_two_or_more_hydrogens": 1, "quench_ps": 14.1, "structure_from_learned_potential": {"lattice_angstrom": [[11.424, 0.0, 0.0], [-5.712, 9.894, 0.0], [0.0, 0.0, 24.799]], "sites_fractional": [["W", 0.1617, 0.6594, 0.056], ["Se", 0.828, 0.3263, 0.9881], ["Se", 0.827, 0.3244, 0.1206], ["W", 0.3285, 0.9937, 0.0566], ["Se", 0.995, 0.6602, 0.9894], ["Se", 0.9944, 0.6587, 0.1231], ["W", 0.1618, 0.1606, 0.057], ["Se", 0.8282, 0.8256, 0.9898], ["Se", 0.8282, 0.8269, 0.1236], ["W", 0.3275, 0.4931, 0.0564], ["Se", 0.9954, 0.1586, 0.9889], ["Se", 0.9938, 0.1604, 0.1233], ["W", 0.4943, 0.8263, 0.0562], ["Se", 0.1625, 0.4938, 0.9885], ["Se", 0.1601, 0.4923, 0.123], ["W", 0.4944, 0.3259, 0.0566], ["Se", 0.1624, 0.9949, 0.9904], ["Se", 0.1618, 0.9936, 0.124], ["W", 0.6613, 0.6594, 0.0568], ["Se", 0.3281, 0.3265, 0.9894], ["Se", 0.3285, 0.3274, 0.1239], ["W", 0.8279, 0.9933, 0.0562], ["Se", 0.4954, 0.6595, 0.9897], ["Se", 0.4944, 0.66, 0.1235], ["W", 0.6599, 0.1579, 0.0551], ["Se", 0.3278, 0.8268, 0.989], ["Se", 0.3279, 0.8259, 0.1234], ["W", 0.8278, 0.4928, 0.0557], ["Se", 0.4937, 0.16, 0.9887], ["Se", 0.4958, 0.1598, 0.1234], ["W", 0.9957, 0.8273, 0.0567], ["Se", 0.6607, 0.4927, 0.9899], ["Se", 0.662, 0.4928, 0.1235], ["W", 0.9956, 0.3262, 0.0552], ["Se", 0.6612, 0.9914, 0.9886], ["Se", 0.6608, 0.9931, 0.123], ["O", 0.1368, 0.2659, 0.6572], ["O", 0.7242, 0.9966, 0.7053], ["O", 0.4408, 0.6355, 0.8553], ["O", 0.3797, 0.201, 0.3562], ["O", 0.884, 0.3871, 0.2444], ["O", 0.3356, 0.8161, 0.4694], ["O", 0.6753, 0.6713, 0.6342], ["Hf", 0.5822, 0.0526, 0.7096], ["Hf", 0.713, 0.2772, 0.8114], ["O", 0.2173, 0.3984, 0.806], ["O", 0.3897, 0.5691, 0.428], ["O", 0.8743, 0.6853, 0.3385], ["O", 0.2597, 0.7407, 0.6281], ["O", 0.1254, 0.4548, 0.4361], ["Hf", 0.5415, 0.3806, 0.7231], ["O", 0.2723, 0.049, 0.4594], ["Hf", 0.7088, 0.8035, 0.6985], ["Hf", 0.9041, 0.1731, 0.6823], ["O", 0.1515, 0.6348, 0.8467], ["O", 0.6712, 0.6299, 0.8823], ["O", 0.1268, 0.3556, 0.5564], ["Hf", 0.6555, 0.9924, 0.5861], ["O", 0.9622, 0.4504, 0.3524], ["O", 0.3353, 0.4821, 0.3195], ["Hf", 0.0041, 0.4486, 0.5758], ["O", 0.3743, 0.4982, 0.5355], ["O", 0.3707, 0.4042, 0.7215], ["O", 0.5475, 0.7989, 0.2919], ["O", 0.148, 0.274, 0.3904], ["Hf", 0.2554, 0.3997, 0.4724], ["Hf", 0.6971, 0.5112, 0.5945], ["Hf", 0.1954, 0.0397, 0.5296], ["O", 0.9055, 0.346, 0.8238], ["Hf", 0.5387, 0.8904, 0.4681], ["Hf", 0.8464, 0.5239, 0.3799], ["Hf", 0.5376, 0.6796, 0.5696], ["O", 0.0303, 0.3472, 0.729], ["O", 0.6456, 0.0651, 0.5118], ["O", 0.7612, 0.1266, 0.3737], ["Hf", 0.4587, 0.1845, 0.6115], ["O", 0.5538, 0.0877, 0.7871], ["Hf", 0.4143, 0.557, 0.7825], ["Hf", 0.1864, 0.6513, 0.4326], ["O", 0.8446, 0.4793, 0.5542], ["O", 0.8936, 0.2924, 0.5236], ["O", 0.986, 0.1011, 0.7387], ["Hf", 0.8766, 0.4368, 0.6995], ["Ti", 0.8719, 0.8551, 0.5904], ["O", 0.8896, 0.6375, 0.8309], ["O", 0.026, 0.591, 0.7456], ["O", 0.6023, 0.3034, 0.5597], ["O", 0.2724, 0.5995, 0.7411], ["O", 0.8678, 0.6997, 0.5706], ["O", 0.6329, 0.696, 0.3828], ["O", 0.7302, 0.4225, 0.7636], ["O", 0.8297, 0.4601, 0.4574], ["Hf", 0.8456, 0.8051, 0.3824], ["Ti", 0.712, 0.537, 0.8337], ["O", 0.5794, 0.7467, 0.4848], ["O", 0.4677, 0.8249, 0.5512], ["O", 0.3801, 0.8928, 0.7127], ["O", 0.1342, 0.8598, 0.7562], ["O", 0.1566, 0.1918, 0.4894], ["O", 0.0304, 0.9969, 0.3905], ["O", 0.0539, 0.8595, 0.8879], ["Hf", 0.2726, 0.8072, 0.551], ["O", 0.0048, 0.5801, 0.6421], ["Hf", 0.4563, 0.6781, 0.3531], ["O", 0.8254, 0.7097, 0.4539], ["Hf", 0.7213, 0.2899, 0.5019], ["O", 0.6154, 0.562, 0.5324], ["Hf", 0.2963, 0.3732, 0.6094], ["O", 0.8097, 0.9431, 0.3403], ["Hf", 0.1336, 0.4272, 0.3476], ["O", 0.2875, 0.9549, 0.8382], ["O", 0.5678, 0.828, 0.6392], ["O", 0.6799, 0.0868, 0.2751], ["O", 0.112, 0.8316, 0.5258], ["Hf", 0.1316, 0.7446, 0.6866], ["O", 0.6759, 0.3765, 0.8667], ["O", 0.7293, 0.8604, 0.5615], ["Ti", 0.5443, 0.2962, 0.3903], ["O", 0.1185, 0.6133, 0.5225], ["O", 0.845, 0.8054, 0.7474], ["O", 0.0329, 0.6764, 0.4235], ["Hf", 0.3533, 0.0658, 0.7686], ["O", 0.5311, 0.8747, 0.3876], ["Hf", 0.0896, 0.479, 0.7961], ["O", 0.5305, 0.7277, 0.7374], ["Ti", 0.6564, 0.9624, 0.3249], ["O", 0.694, 0.3374, 0.3435], ["O", 0.2557, 0.6452, 0.3588], ["O", 0.8902, 0.9344, 0.6571], ["O", 0.0037, 0.998, 0.5526], ["Hf", 0.0229, 0.9453, 0.7193], ["Hf", 0.9359, 0.1174, 0.3826], ["Hf", 0.8083, 0.2645, 0.3101], ["O", 0.9082, 0.3316, 0.6385], ["O", 0.5851, 0.0926, 0.6277], ["O", 0.3999, 0.3529, 0.4435], ["Hf", 0.3888, 0.7178, 0.6816], ["O", 0.8556, 0.1071, 0.5996], ["O", 0.5799, 0.2151, 0.4434], ["O", 0.0745, 0.8644, 0.6559], ["O", 0.458, 0.2565, 0.7876], ["Hf", 0.5665, 0.5691, 0.4515], ["O", 0.9838, 0.2501, 0.3169], ["O", 0.2111, 0.1134, 0.7429], ["O", 0.4699, 0.1701, 0.6945], ["O", 0.1332, 0.4942, 0.2639], ["Hf", 0.2308, 0.1508, 0.4084], ["Hf", 0.9737, 0.1608, 0.529], ["Hf", 0.0858, 0.7598, 0.8298], ["O", 0.7651, 0.2312, 0.722], ["O", 0.888, 0.0879, 0.4602], ["O", 0.2932, 0.1972, 0.5832], ["O", 0.3814, 0.5737, 0.6305], ["Hf", 0.9377, 0.6535, 0.5003], ["O", 0.4871, 0.3824, 0.6336], ["O", 0.7185, 0.4455, 0.6675], ["O", 0.6435, 0.4798, 0.4026], ["Hf", 0.1718, 0.2741, 0.7396], ["O", 0.5855, 0.5371, 0.7782], ["O", 0.3417, 0.0051, 0.5697], ["H", 0.3593, 0.4123, 0.3204], ["H", 0.8544, 0.3609, 0.2077], ["H", 0.0349, 0.4583, 0.2514], ["H", 0.1812, 0.5909, 0.2598], ["H", 0.5914, 0.6401, 0.8809], ["H", 0.9603, 0.8197, 0.8979], ["H", 0.374, 0.6385, 0.8779], ["H", 0.3252, 0.9869, 0.8735]]}, "structure_after_r2scan": {"lattice_angstrom": [[11.424, 0.0, 0.0], [-5.712, 9.894, 0.0], [0.0, 0.0, 24.799]], "sites_fractional": [["W", 0.1808, 0.665, 0.0503], ["Se", 0.8476, 0.3322, 0.9828], ["Se", 0.8476, 0.331, 0.1159], ["W", 0.348, 0.9993, 0.0512], ["Se", 0.0145, 0.666, 0.983], ["Se", 0.015, 0.6654, 0.118], ["W", 0.1816, 0.1656, 0.051], ["Se", 0.8473, 0.8312, 0.9842], ["Se", 0.8488, 0.8331, 0.1184], ["W", 0.3478, 0.499, 0.051], ["Se", 0.0151, 0.1647, 0.983], ["Se", 0.0146, 0.1661, 0.118], ["W", 0.5149, 0.8325, 0.0511], ["Se", 0.1822, 0.4991, 0.9827], ["Se", 0.1805, 0.4985, 0.1178], ["W", 0.5152, 0.3323, 0.0511], ["Se", 0.1823, 0.9998, 0.9838], ["Se", 0.1815, 0.9992, 0.1186], ["W", 0.6812, 0.665, 0.0517], ["Se", 0.3486, 0.3326, 0.9835], ["Se", 0.3482, 0.3324, 0.1183], ["W", 0.848, 0.9993, 0.0508], ["Se", 0.5153, 0.6657, 0.9845], ["Se", 0.5142, 0.6656, 0.1188], ["W", 0.68, 0.164, 0.0501], ["Se", 0.3482, 0.8326, 0.9834], ["Se", 0.3472, 0.8314, 0.1181], ["W", 0.848, 0.4996, 0.0505], ["Se", 0.5136, 0.1654, 0.9832], ["Se", 0.5153, 0.1653, 0.1183], ["W", 0.0157, 0.8328, 0.0509], ["Se", 0.6812, 0.4994, 0.9842], ["Se", 0.6819, 0.4983, 0.1188], ["W", 0.0156, 0.3319, 0.0499], ["Se", 0.681, 0.9978, 0.9831], ["Se", 0.6814, 0.9992, 0.1182], ["O", 0.1242, 0.262, 0.659], ["O", 0.7124, 0.9929, 0.7035], ["O", 0.4291, 0.6458, 0.8526], ["O", 0.3781, 0.1912, 0.3592], ["O", 0.8795, 0.377, 0.2446], ["O", 0.3314, 0.813, 0.4713], ["O", 0.6667, 0.6646, 0.6366], ["Hf", 0.572, 0.0513, 0.7127], ["Hf", 0.7079, 0.2759, 0.8143], ["O", 0.2123, 0.3986, 0.8073], ["O", 0.3852, 0.5628, 0.4296], ["O", 0.8693, 0.6837, 0.3421], ["O", 0.2524, 0.7378, 0.6287], ["O", 0.1216, 0.4528, 0.4387], ["Hf", 0.535, 0.38, 0.7229], ["O", 0.2673, 0.0463, 0.4621], ["Hf", 0.7004, 0.7982, 0.7], ["Hf", 0.8946, 0.1716, 0.6839], ["O", 0.1472, 0.6384, 0.8491], ["O", 0.6506, 0.6225, 0.878], ["O", 0.1225, 0.3549, 0.56], ["Hf", 0.6486, 0.9879, 0.5902], ["O", 0.9602, 0.4497, 0.3543], ["O", 0.3335, 0.4859, 0.3205], ["Hf", 0.9998, 0.4479, 0.5789], ["O", 0.371, 0.491, 0.5371], ["O", 0.36, 0.4005, 0.7198], ["O", 0.5467, 0.7979, 0.2954], ["O", 0.1461, 0.2729, 0.3931], ["Hf", 0.2514, 0.3961, 0.4737], ["Hf", 0.6923, 0.5079, 0.5971], ["Hf", 0.1898, 0.0379, 0.5321], ["O", 0.9015, 0.3499, 0.8253], ["Hf", 0.5347, 0.8895, 0.4713], ["Hf", 0.8432, 0.5217, 0.3824], ["Hf", 0.5306, 0.6743, 0.571], ["O", 0.0207, 0.3503, 0.7308], ["O", 0.6426, 0.0634, 0.5157], ["O", 0.7601, 0.1273, 0.3767], ["Hf", 0.4531, 0.1812, 0.6134], ["O", 0.5433, 0.0891, 0.7894], ["Hf", 0.4088, 0.5565, 0.7833], ["Hf", 0.1804, 0.6487, 0.4352], ["O", 0.8406, 0.4776, 0.557], ["O", 0.8914, 0.2924, 0.5259], ["O", 0.9758, 0.1009, 0.7399], ["Hf", 0.8749, 0.436, 0.7034], ["Ti", 0.8659, 0.853, 0.5919], ["O", 0.8805, 0.6333, 0.8332], ["O", 0.0224, 0.5954, 0.7494], ["O", 0.5981, 0.2992, 0.5621], ["O", 0.2656, 0.595, 0.7419], ["O", 0.8634, 0.6974, 0.574], ["O", 0.6298, 0.694, 0.3859], ["O", 0.7224, 0.4194, 0.7659], ["O", 0.8269, 0.4584, 0.4602], ["Hf", 0.8425, 0.8043, 0.3857], ["Ti", 0.7031, 0.5333, 0.8329], ["O", 0.5697, 0.7412, 0.4869], ["O", 0.4632, 0.8244, 0.5535], ["O", 0.3714, 0.8862, 0.7126], ["O", 0.1292, 0.8627, 0.7576], ["O", 0.1534, 0.1902, 0.4923], ["O", 0.0278, 0.996, 0.3926], ["O", 0.0394, 0.8763, 0.8777], ["Hf", 0.2676, 0.8059, 0.5526], ["O", 0.0007, 0.5784, 0.6461], ["Hf", 0.4537, 0.6783, 0.3562], ["O", 0.8223, 0.7104, 0.4574], ["Hf", 0.718, 0.2872, 0.5046], ["O", 0.6133, 0.5591, 0.5341], ["Hf", 0.2885, 0.3689, 0.6131], ["O", 0.8066, 0.9421, 0.3432], ["Hf", 0.1317, 0.426, 0.3496], ["O", 0.284, 0.9498, 0.8398], ["O", 0.5605, 0.8175, 0.6398], ["O", 0.6767, 0.0851, 0.2785], ["O", 0.1062, 0.8302, 0.5282], ["Hf", 0.1292, 0.7471, 0.689], ["O", 0.6674, 0.3754, 0.8675], ["O", 0.7231, 0.8566, 0.563], ["Ti", 0.5418, 0.2933, 0.3923], ["O", 0.1131, 0.6118, 0.5245], ["O", 0.8389, 0.8056, 0.7496], ["O", 0.0277, 0.6747, 0.426], ["Hf", 0.3448, 0.0707, 0.7728], ["O", 0.5283, 0.8736, 0.391], ["Hf", 0.0871, 0.4829, 0.7994], ["O", 0.5227, 0.7278, 0.7385], ["Ti", 0.6535, 0.9615, 0.3281], ["O", 0.692, 0.3364, 0.3456], ["O", 0.2531, 0.6435, 0.3624], ["O", 0.8816, 0.9294, 0.659], ["O", 0.9985, 0.9971, 0.5552], ["Hf", 0.0155, 0.9452, 0.7213], ["Hf", 0.9337, 0.1162, 0.3853], ["Hf", 0.8064, 0.2632, 0.3121], ["O", 0.8986, 0.3294, 0.6403], ["O", 0.575, 0.0874, 0.6303], ["O", 0.3961, 0.3475, 0.4446], ["Hf", 0.3815, 0.7141, 0.6824], ["O", 0.8494, 0.1043, 0.6015], ["O", 0.5785, 0.2128, 0.4456], ["O", 0.0715, 0.8656, 0.6579], ["O", 0.4477, 0.2612, 0.7891], ["Hf", 0.5623, 0.5646, 0.4537], ["O", 0.9811, 0.2486, 0.3199], ["O", 0.2006, 0.1142, 0.7458], ["O", 0.4594, 0.1659, 0.6971], ["O", 0.1275, 0.4836, 0.2648], ["Hf", 0.2299, 0.1491, 0.4102], ["Hf", 0.9699, 0.1606, 0.5319], ["Hf", 0.0763, 0.7595, 0.83], ["O", 0.756, 0.2276, 0.7246], ["O", 0.8848, 0.0854, 0.4631], ["O", 0.286, 0.1935, 0.587], ["O", 0.3712, 0.5694, 0.6309], ["Hf", 0.9327, 0.6513, 0.503], ["O", 0.4833, 0.3798, 0.6351], ["O", 0.7141, 0.4404, 0.6695], ["O", 0.642, 0.4777, 0.4056], ["Hf", 0.1624, 0.2743, 0.7414], ["O", 0.5811, 0.5394, 0.7742], ["O", 0.3369, 0.0037, 0.5711], ["H", 0.3567, 0.4268, 0.3016], ["H", 0.8541, 0.3522, 0.2074], ["H", 0.0302, 0.4499, 0.2513], ["H", 0.1858, 0.5753, 0.2533], ["H", 0.5791, 0.6452, 0.8786], ["H", 0.9459, 0.8397, 0.8877], ["H", 0.3677, 0.6603, 0.8745], ["H", 0.3336, 0.967, 0.8731]]}, "definitions": "The barrier for holes is the channel's valence edge less the insulator's, and that for electrons is the insulator's conduction edge less the channel's. By our own rule, the glass's valence edge passes over one filled level for every 20 anions, which in oxides usually puts it 0.2 to 0.7 eV under the highest, and with nitrogen can put it further. Its conduction edge passes over up to as many empty levels that are spread over fewer than ten atoms.", "run_times": ["r²SCAN and HSE06 on the channel in our DFT code, 2 runs (3 to 12 atoms): 24 to 45 s each on 16 vCPUs (AMD EPYC, Intel Xeon).", "melt, quench and vibrations of the glass with PET-MAD, 6 runs (99 atoms): 1,401 to 1,451 s each on 4 vCPUs (AMD EPYC).", "r²SCAN relaxation of the glass in our DFT code, 6 runs (99 atoms): 182 to 562 s each on 16 vCPUs (AMD EPYC).", "levels of the glass in our DFT code, once with HSE06 and twice with dielectric-dependent PBE0, 6 runs (99 atoms): 435 to 839 s each on 16 vCPUs (AMD EPYC, Intel Xeon).", "melt and quench of the film with PET-MAD, 16 runs (132 atoms): 1,565 to 3,953 s each on 4 vCPUs (AMD EPYC).", "relaxation of the sheet on the film with PET-MAD and D3, 16 runs (168 atoms): 408 to 950 s each on 4 vCPUs (AMD EPYC).", "r²SCAN+rVV10 relaxation of the stack in our DFT code, 16 runs (168 atoms): 95 to 374 s each on 16 vCPUs (AMD EPYC, Intel Xeon)."]}